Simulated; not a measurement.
{"formula": "GeCPH6Cl3", "space_group": "P1", "property": "spin–orbit splittings at the band edges", "method": {"name": "r²SCAN with spin–orbit coupling", "program": "dft", "known_error": "In our tests on 11 semiconductors with no atom heavier than tellurium, r²SCAN's split-off energies were typically 5% under the measured ones (in Carrier and Wei, arXiv:cond-mat/0403409), while its gaps are usually too narrow, and its spin splittings have had only one test against measurement (Sakano et al., arXiv:1205.3005)."}, "notes": ["The bands, and so the gap, were made self-consistent with spin–orbit coupling, with no atom moved.", "Coordinates of k are in the reciprocal axes of the conventional cell.", "The remaining notes are on the crystal's structure and ground state.", "In a crystal of molecules, the gap in r²SCAN+rVV10 was typically 35 to 45% narrower than by G₀W₀ in our tests."], "caution": "The crystal's structure or ground state is in some doubt; see the notes after the results.", "structure": {"cell": {"a": 5.757, "b": 5.654, "c": 5.698, "alpha": 79.21, "beta": 81.16, "gamma": 81.31}, "sites": [["Ge", "1a", 0, 0, 0], ["C", "1a", 0.4468, 0.356, 0.3397], ["P", "1a", 0.5377, 0.5224, 0.5375], ["H", "1a", 0.3681, 0.5373, 0.7403], ["H", "1a", 0.2782, 0.447, 0.2839], ["H", "1a", 0.5685, 0.7587, 0.4241], ["H", "1a", 0.4247, 0.1737, 0.4351], ["H", "1a", 0.5805, 0.3509, 0.1827], ["H", "1a", 0.7534, 0.4163, 0.6182], ["Cl", "1a", 0.4121, 0.9684, 0.9216], ["Cl", "1a", 0.9953, 0.9514, 0.4163], ["Cl", "1a", 0.9698, 0.5881, 1.0076]], "relaxed_in": "r²SCAN+rVV10", "starting_structure": "a calculated one from the Alexandria database"}, "values": {"r²SCAN_gap_without_the_coupling_eV": 3.47, "r²SCAN_gap_with_the_coupling_eV": 3.42, "valence_top_at": "near k = (0.49, 0.49, 0.48)", "conduction_bottom_at": "near k = (0.36, 0.52, 0.58)", "valence_spin_splitting_meV": 6, "valence_spin_splitting_coefficient_α_eV_Å": 0.14, "conduction_spin_splitting_meV": 86}, "ground_state": {"method": "r²SCAN+rVV10", "program": "dft", "energy_above_hull_meV_per_atom": 0, "magnetic_order": "none"}, "notes_on_the_results": {"notes": ["Without the coupling, neither edge is a threefold level that lies clear of the other bands, so no split-off energy is given.", "Spins at the valence edge: the band's two branches lie 5.5 meV apart. The edge lies 0.021 Å⁻¹ from the zone-boundary point k = (0.5, 0.5, 0.5), where time reversal makes them meet, and 1.1 meV higher than the band there. Near that point they part by 2αk, with a linear coefficient α of 0.14 eV Å roughly along [1 2 1], 0.07 roughly along [3 1 −3], and next to nothing at right angles to both. The spins mix Rashba's pattern with Dresselhaus's. Their component along any one axis makes up at most 81% of their squared length, with each direction of k weighted by its splitting squared. Rashba's pattern makes up 84% of the spins' squared length, with the same weights.", "Spins at the conduction edge: the band's two branches lie 86 meV apart. The edge lies 0.194 Å⁻¹ from the zone-boundary point k = (0.5, 0.5, 0.5), where time reversal makes them meet, and 102 meV lower than the band there. That is more than the splitting, so the edge has been moved by something else, and no linear coefficient describes it. Close to that point the band's branches part by 2αk, with α of 0.79 eV Å roughly along [1 0 −2], 0.39 along [2 −1 1], and 0.19 at right angles to both, which doesn't count as the edge's.", "The remaining notes are on the crystal's structure and ground state.", "The crystal's relaxation moved far from the starting structure."]}, "run_times": {"this_property": ["r²SCAN single point (12 atoms, 48 k-points): 9 s on 4 vCPUs (Intel Xeon).", "r²SCAN single point (12 atoms, 240 k-points): 10 s on 16 vCPUs (Intel Xeon).", "r²SCAN single point with band energies (12 atoms, 48 k-points, bands at 195 k-points): 17 s on 16 vCPUs (Intel Xeon).", "r²SCAN single point with band energies, 2 runs (12 atoms, 48 k-points): 19 s (bands at 60 k-points) and 37 s (bands at 66 k-points) on 4 vCPUs (Intel Xeon).", "r²SCAN+SOC single point with band energies (12 atoms, 48 k-points, with a search for the band edges over many further k-points): 40 s on 16 vCPUs (Intel Xeon).", "Together these used 22 vCPU-minutes."]}}